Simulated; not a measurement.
{"formula": "Y2NpO6", "space_group": "P4_2/mnm", "property": "magnetic ground state among collinear orders", "method": {"name": "r²SCAN+U (U = 1 eV on Np)", "program": "dft", "known_error": "Our tests don't give its error for the magnetic order of a compound of Np or Pu, and it can choose the wrong order, or give one to a crystal that really has none."}, "notes": ["The moments are spins alone, and a site's is that within a sphere whose radius is about 0.4 of its atom's shortest bond.", "A label such as O1 counts that element's sites, in the structure's order.", "The values with spin–orbit coupling rest on a further run, with no atom moved and the spins started along c. All the others leave it out. A small change in an actinide's spin doesn't show that the coupling matters little.", "The moments on neptunium are the spins alone, without the orbital moment, which opposes the spin and is usually as large or larger. The real moments on neptunium, and their order, may be quite different, or they may vanish.", "With spin–orbit coupling a gap in r²SCAN+U is usually too narrow, so it needn't be nearer the real one than the gap without."], "caution": "Some of these results are doubtful; see the notes after them.", "values": {"magnetic_order": "antiferromagnetic", "kind_of_order_is_decided_in_this_method": false, "net_moment_μB_per_formula_unit": 0.0, "site_moments_μB": {"Np": [1.06, -1.06], "O1": [0.05, -0.05], "O2": [0.05, -0.05]}, "with_spin_orbit": {"sizes_of_spin_moments_μB": {"Np": 0.98}}, "without_it_on_the_same_k_points": {"sizes_of_spin_moments_μB": {"Np": 1.06}}, "list_of_orders": [{"order": "the ground state's order (spins opposed in half of the Np–Np pairs at 5.05 Å and half at 6.29 Å)", "energy_meV_per_magnetic_atom": -0.3}, {"order": "parallel spins", "energy_meV_per_magnetic_atom": 0}, {"order": "spins opposed in none of the Np–Np pairs at 5.05 Å and half at 6.29 Å", "energy_meV_per_magnetic_atom": 0.1}, {"order": "spins opposed in all of the Np–Np pairs at 5.05 Å and half at 6.29 Å", "energy_meV_per_magnetic_atom": 0.2}]}, "structure": {"cell": {"a": 5.046, "c": 10.356}, "sites": [["Y", "4e", 0, 0, 0.3339], ["Np", "2a", 0, 0, 0], ["O", "4f", 0.2908, 0.2908, 0], ["O", "8j", 0.3148, 0.3148, 0.3455]], "relaxed_in": "r²SCAN+U (U = 1 eV on Np)", "starting_structure": "a calculated one from the Alexandria database"}, "ground_state": {"method": "r²SCAN+U", "program": "dft", "energy_above_hull_meV_per_atom": 6}, "notes_on_the_results": {"notes": ["By their coarse meshes of k-points, the list's energies can be several meV off.", "The lowest orders that were compared lie within 1 meV per magnetic atom of each other, so in this method the crystal would order only below about 10 K, if at all, unless other pairs of spins couple more strongly.", "The magnetic order is undecided, since the lowest states are too close to rank with confidence. One of them has a net moment of 1.0 μB per formula unit, and the values are for another. Spins are opposed in half of the Np–Np pairs at 5.05 Å and in half at 6.29 Å. The spins form (100) layers 2.5 Å apart, two up and two down.", "This is the lowest state found from six collinear starts. The list's distances and energies, per Np, are from rougher runs with fewer k-points, on the structure relaxed from parallel spins. With the full k-points, and relaxed only where that promised a gain, this state lies 0.3 meV per Np below parallel spins. Relaxing this order promised next to no gain, so its structure is the one to which the parallel start relaxed. The gap depends on the order: in r²SCAN+U and on the same k-points, another state, with a net moment of 1.0 μB per formula unit, has a gap that is 0.09 eV narrower. The list leaves out further states, from +0.2 up.", "The electrons with a U may settle in several states, and this is the lowest that a search found in this cell.", "The ground state's band edges weren't searched for again with spin–orbit coupling, so its gap with that may be too wide."]}}